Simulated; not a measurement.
{"what": "The passage of one V atom through monolayer 1H-WSe₂ with a vacancy of one W and three of its Se neighbours (cut from the upper face).", "series": ["Metals through monolayer 1H-WSe₂ with a vacancy of one W and three of its Se neighbours (cut from the upper face) (the metal changes)", "V through openings in monolayer 1H-WSe₂ (the opening changes)"], "method": "Plane-wave PAW DFT in our DFT code, with a smooth cutoff about 450 eV, Gaussian smearing of 0.01 eV, a dipole correction and a search for lower electronic states at each minimum and top. Structures, and every value that names no other method, are from r²SCAN+rVV10 on Γ alone, at its own lattice constant. The values of HSE06+rVV10, rev-vdW-DF2, RPBE are single points at those structures, and not their own minima or saddles. HSE06's rVV10 has our DFT code's own fitted damping. RPBE has no dispersion. VASP 6.6.1 repeated r²SCAN+rVV10's single points with its own PAW datasets, at 600 eV. Each value under energies includes the change that r²SCAN+rVV10 gave on a Γ-centred 3×3 k-mesh. The periodic cell is neutral, with one guest, and the sheet free-standing, with no substrate, metal film or field. Energies are static, with no zero-point or thermal terms, and with collinear spin and no spin–orbit coupling.", "search": "The learned potential PET-MAD-S 1.6 proposed the structures: it dropped the atom on up to ten spots of each face (or of one, where they're alike) and put it at 16 random places in the sheet, all within 2.5 Å of the defect's middle. The minima and tops given here were then relaxed in r²SCAN+rVV10, with every atom free and the cell fixed, the tops by a climbing elastic band. The atom was also dropped into the widest channel in r²SCAN+rVV10 itself. The path is the lowest over all those hops, which may be joined through copies by symmetry. Hops that looked far lower than the highest weren't climbed. No path was tried on which the atom stays behind in place of one of the sheet's, so a lower route may exist. The landings and the path were chosen on the coarser k-mesh. In choosing the deepest minimum, two more within 0.15 eV of the lowest were also compared on the finer one.", "lab_check": "The barriers are unchecked, as we found no measured one for a metal's passage through a known opening. Against related measurements, mostly on supported sheets or bulk crystals, r²SCAN+rVV10 missed two of our marks. Taking a top under the free atom's energy plus 0.3 eV as passable, it gave 4 of 5 reported outcomes (3 of them inferred with DFT's help), but not the only one that was blocked, Au at bilayer silica. For K on graphene it gave a binding 46% (0.46 eV) stronger, and a height just over 7% lower, than those on graphite, against marks of 25% and 7%. It met our marks on 6 bond lengths in graphene's holes (1.2% off on average; 4 are EXAFS fits of N-doped carbon powders) and on adatoms' sites and magnetism (5 of 6 right, but not Co's site).", "known_errors": "The search can miss a lower path or minimum. A second one, with other random starts and twice the effort, moved 5 of 58 random cases' barriers by over 0.1 eV: one down by 0.4 eV (53%), and four up by 8 to 14%. Another learned potential led DFT to a barrier over 0.1 eV lower in 2 of 27 (by 4 to 5%), and to such a deeper minimum in 1 of 28 (by 7% of its binding). Cells about twice as large moved 10 barriers by 0.05 eV on average (1.5% of their mean, but 45% of the smallest), and their binding energies by up to 7%, though the cases that depend most on the k-mesh weren't among them. In 4 cases VASP, on the same structures, differed by up to 0.02 eV in the barrier (at most 8%) and up to 0.13 eV in the binding energy (29% of that one).", "definitions": "A minimum counts if the guest has pulled none of the sheet's atoms from its place and lies within 3.3 Å of the defect's axis, or else only where no other was found. A landing is the lowest such one that an atom dropped from that side relaxed into, which can lie within the sheet, or at which the proposed paths stopped at over 2.2 Å from the middle on that side, if the way from there has the same top. A barrier is the path's top over that landing, so it leaves out the energy to get away again afterwards. The binding energy is the free atom's and the empty sheet's, less that of the deepest minimum that counts, which needn't lie on the path. A height is over the sheet's middle plane, as that lies about the atom. The solid metal is bcc V.", "empty_sheet": {"cell": "W26Se51", "unstrained_lattice_constant_A": 3.299, "faces_are_alike": false, "widest_straight_channel_radius_to_the_nuclei_A": 1.76, "cell_moment_muB": {"r²SCAN+rVV10": 0.0, "HSE06+rVV10": 0.0, "rev-vdW-DF2": 0.0, "RPBE": 0.0, "r²SCAN+rVV10 in VASP": 0.0}, "highest_filled_and_lowest_empty_level_from_the_upper_vacuum_eV": {"r²SCAN+rVV10": [-5.17, -4.31], "HSE06+rVV10": [-5.39, -4.2]}, "about": "This is the lowest form that was found from starts near the plain cut. One whose atoms have hopped to other sites could be lower.", "largest_move_as_the_opening_relaxed_A": 2.64, "rebuilt": "Its lowest form that was found, which is used here, has moved one Se from a height of -1.7 to 0.9 Å."}, "free_atom_moment_muB": {"r²SCAN+rVV10": 5.0, "HSE06+rVV10": 5.0, "rev-vdW-DF2": 5.0, "RPBE": 5.0, "r²SCAN+rVV10 in VASP": 5.0}, "outcome": "From above the atom relaxes as far as it does from below, so no barrier was found on the way in. What holds it back is the depth of its minimum. From below, another drop stopped further out, at a height of -3.2 Å and 3.6 eV higher in r²SCAN+rVV10, and the hop in from there wasn't climbed. In r²SCAN+rVV10 the opening holds the atom 4.3 eV more tightly than the perfect sheet does, so getting away costs more than passing.", "energies": {"barrier_from_above_eV": {"r²SCAN+rVV10": 0.0}, "barrier_from_below_eV": {"r²SCAN+rVV10": 0.0}, "binding_energy_eV": {"r²SCAN+rVV10": 5.87, "HSE06+rVV10": 5.31, "rev-vdW-DF2": 6.45, "RPBE": 5.86, "r²SCAN+rVV10 in VASP": 5.86}, "deepest_minimum_over_the_solid_metal_eV": {"r²SCAN+rVV10": -0.96}, "deepest_minimum_over_an_adatom_on_the_perfect_sheet_eV": {"r²SCAN+rVV10": -4.33, "HSE06+rVV10": -4.09, "rev-vdW-DF2": -4.68, "RPBE": -4.7}}, "agreement": {"binding_energy": "The 4 functionals span 1.14 eV (19% of r²SCAN+rVV10's value), and agree on the sign."}, "landing_from_above": {"height_A": -0.15, "nearest_neighbours_A": {"Se": [2.39, 2.39, 2.44], "W": [2.92, 2.92, 3.21, 3.21]}, "guest_hirshfeld_moment_muB": 0.93, "guest_bader_charge_e": 1.11, "largest_move_of_a_sheet_atom_A": 0.56, "cell_moment_muB": {"r²SCAN+rVV10": 1.0, "HSE06+rVV10": 1.0, "rev-vdW-DF2": 1.0, "RPBE": 1.0, "r²SCAN+rVV10 in VASP": 1.0}, "highest_filled_and_lowest_empty_level_from_the_upper_vacuum_eV": {"r²SCAN+rVV10": [-5.34, -4.95], "HSE06+rVV10": [-5.56, -4.77]}}, "landing_from_below": {"height_A": -0.15, "nearest_neighbours_A": {"Se": [2.39, 2.39, 2.44], "W": [2.92, 2.92, 3.21, 3.21]}, "guest_hirshfeld_moment_muB": 0.93, "guest_bader_charge_e": 1.11, "largest_move_of_a_sheet_atom_A": 0.56, "cell_moment_muB": {"r²SCAN+rVV10": 1.0, "HSE06+rVV10": 1.0, "rev-vdW-DF2": 1.0, "RPBE": 1.0, "r²SCAN+rVV10 in VASP": 1.0}, "highest_filled_and_lowest_empty_level_from_the_upper_vacuum_eV": {"r²SCAN+rVV10": [-5.34, -4.95], "HSE06+rVV10": [-5.56, -4.77]}}, "structures": {"about": "Cartesian positions in Å, from r²SCAN+rVV10, of the guest and of 24 of the sheet's atoms about its way.", "cell": [[14.846, 8.572, 0.0], [-14.846, 8.572, 0.0], [0.0, 0.0, 17.0]], "empty": ["W 3.30 0.01 -0.01", "Se -3.05 1.76 1.53", "Se -3.29 1.90 -1.81", "Se 1.18 -0.68 0.91", "W -1.62 2.91 -0.21", "Se 0.07 1.68 -1.38", "Se -1.61 4.69 1.58", "Se -1.66 4.81 -1.79", "W 1.68 2.93 -0.11", "Se 3.20 1.92 1.63", "Se 3.30 1.84 -1.72", "Se 1.62 4.75 1.62", "Se 1.69 4.78 -1.76", "W -1.69 -2.92 -0.11", "Se -0.06 -3.73 1.63", "Se 0.05 -3.77 -1.72", "W 1.64 -2.86 -0.01", "Se 3.24 -3.79 1.67", "Se -3.30 -3.78 1.62", "Se -3.30 -3.86 -1.76", "Se -4.87 -0.95 1.58", "Se -5.00 -0.96 -1.79", "W -3.34 -0.05 -0.21", "Se -1.42 -0.90 -1.38"], "landing_from_above": ["V -0.24 0.14 -0.20", "W 3.20 0.00 0.03", "Se -3.02 1.74 1.54", "Se -3.27 1.89 -1.79", "Se 1.30 -0.75 1.46", "W -1.52 2.76 -0.20", "Se 0.06 1.80 -1.89", "Se -1.59 4.62 1.55", "Se -1.65 4.74 -1.77", "W 1.54 2.81 -0.12", "Se 3.18 1.93 1.62", "Se 3.26 1.84 -1.69", "Se 1.59 4.68 1.58", "Se 1.67 4.72 -1.74", "W -1.66 -2.74 -0.12", "Se -0.08 -3.72 1.62", "Se 0.04 -3.74 -1.69", "W 1.60 -2.77 0.03", "Se 3.20 -3.76 1.69", "Se -3.26 -3.71 1.58", "Se -3.26 -3.81 -1.74", "Se -4.79 -0.93 1.55", "Se -4.93 -0.93 -1.77", "W -3.15 -0.07 -0.20", "Se -1.53 -0.96 -1.89"], "landing_from_below": ["V -0.24 0.14 -0.20", "W 3.20 0.00 0.03", "Se -3.02 1.74 1.54", "Se -3.27 1.89 -1.78", "Se 1.30 -0.75 1.46", "W -1.52 2.77 -0.20", "Se 0.06 1.80 -1.89", "Se -1.59 4.62 1.55", "Se -1.65 4.74 -1.77", "W 1.54 2.81 -0.12", "Se 3.18 1.93 1.62", "Se 3.26 1.84 -1.69", "Se 1.59 4.68 1.58", "Se 1.67 4.72 -1.74", "W -1.66 -2.74 -0.12", "Se -0.08 -3.71 1.62", "Se 0.04 -3.74 -1.69", "W 1.60 -2.77 0.03", "Se 3.20 -3.76 1.69", "Se -3.26 -3.71 1.58", "Se -3.26 -3.81 -1.74", "Se -4.79 -0.93 1.55", "Se -4.93 -0.94 -1.77", "W -3.15 -0.07 -0.19", "Se -1.53 -0.96 -1.89"]}, "run_times": ["relaxation with r²SCAN+rVV10 in our DFT code (3 atoms): 8 s on 8 vCPUs (AMD EPYC).", "starting structures, relaxed by the learned potential PET-MAD-S 1.6 (77 atoms): 71 s on 4 vCPUs (AMD EPYC).", "r²SCAN+rVV10 relaxations in our DFT code, with searches for lower electronic states, 32 runs (77 to 78 atoms): 154 to 3,079 s each on 16 vCPUs (AMD EPYC, Intel Xeon).", "a search for resting places and paths, by the learned potential PET-MAD-S 1.6 (78 atoms): 276 s on 8 vCPUs (AMD EPYC).", "single points in our DFT code, with searches for lower electronic states, by r²SCAN+rVV10, rev-vdW-DF2, RPBE, 6 runs (1 to 78 atoms): 73 to 1,187 s each on 16 vCPUs (AMD EPYC, AMD EPYC 9755).", "HSE06+rVV10 single point in our DFT code, started from r²SCAN+rVV10's, with searches for lower electronic states, 2 runs (78 atoms): 45 s each on one H100.", "HSE06+rVV10 single point in our DFT code, started from r²SCAN+rVV10's, with searches for lower electronic states, 2 runs (1 to 77 atoms): 24 to 62 s each on one H200.", "r²SCAN+rVV10 relaxation of the solid metal in our DFT code (1 atoms): 11 s on 8 vCPUs (AMD EPYC)."]}